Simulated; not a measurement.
{"formula": "RbLuMgS3", "space_group": "Cmcm", "property": "relaxed structure and formation energy", "method": {"name": "r²SCAN+rVV10", "program": "dft"}, "notes": ["A learned potential took the relaxation's first steps, and DFT finished it. No distortion of lower symmetry was looked for, except any that an order of spins or orbitals brings, so the crystal may be unstable against one.", "The hull is built from a list of measured and predicted phases of these elements, in the same method. Most of those were relaxed by a learned potential and then loosely by DFT, which in a few left the potential's cell as it was.", "A label such as S1 counts that element's sites, in the structure's order.", "Our list of phases has no other structure of this formula, so none was compared.", "The gap in r²SCAN+rVV10 is typically 20 to 30% too narrow, by our tests."], "values": {"formation_energy_eV_per_atom": -1.917, "energy_above_hull_meV_per_atom": 69, "cohesive_energy_eV_per_atom": 4.66, "band_gap_eV": 3.31, "gap_is_direct": false, "least_direct_gap_eV": 3.4, "density_g_per_cm3": 4.13, "volume_Å3_per_atom": 25.54, "magnetic_order": "none", "dimensions_of_bonding": 3, "is_polar": false, "nearest_neighbours_Å": {"Mg–S": 2.38, "Lu–S": 2.71, "Rb–S": 3.34}, "neighbours": {"Rb": "8 S (2 at 3.34, 4 at 3.56 and 2 at 3.60 Å)", "Lu": "6 S (4 at 2.71 and 2 at 2.74 Å) [LuS₆ octahedron, angles 85 to 95°]", "Mg": "4 S (2 at 2.38 and 2 at 2.43 Å) [MgS₄ tetrahedron, angles 106 to 123°]", "S1": "2 Mg at 2.43 Å (111° apart), 2 Lu at 2.74 Å and 2 Rb at 3.34 Å", "S2": "1 Mg at 2.38 Å, 2 Lu at 2.71 Å and 3 Rb (2 at 3.56 and 1 at 3.60 Å)"}, "shortest_distances_of_other_pairs_Å": {"Lu–Mg": 3.36, "Rb–Mg": 3.79}, "lowest_mixture_of_other_formulas": [{"formula": "RbLuS2", "space_group": "R-3m", "share_of_atoms": 0.667, "formation_energy_eV_per_atom": -2.129, "structure_is_from": "the Materials Project"}, {"formula": "MgS", "space_group": "Fm-3m", "share_of_atoms": 0.333, "formation_energy_eV_per_atom": -1.699, "structure_is_from": "the Materials Project"}], "energy_above_that_mixture_meV_per_atom": 69}, "structure": {"cell": {"a": 4.003, "b": 14.574, "c": 10.505}, "sites": [["Rb", "4c", 0, 0.2623, 0.25], ["Lu", "4a", 0, 0, 0], ["Mg", "4c", 0, 0.5412, 0.25], ["S", "4c", 0, 0.9461, 0.25], ["S", "8f", 0, 0.3806, 0.5514]], "relaxed_in": "r²SCAN+rVV10", "before_relaxation": {"source": "a calculated one from the Open Quantum Materials Database", "space_group": "Cmcm", "cell": {"a": 4.042, "b": 14.934, "c": 10.575}, "sites": [["Rb", "4c", 0, 0.2585, 0.25], ["Lu", "4a", 0, 0, 0], ["Mg", "4c", 0, 0.5351, 0.25], ["S", "4c", 0, 0.9431, 0.25], ["S", "8f", 0, 0.3851, 0.5541]]}}, "notes_on_the_results": {"notes": ["Through its 6 S, Lu shares edges with 2 Lu and 4 Mg, and corners with 2 Lu (Lu–S–Lu 147°). Through its 4 S, Mg shares edges with 4 Lu, and corners with 2 Mg (Mg–S–Mg 111°). That count leaves out Rb.", "The formation energy is relative to bcc Rb, hcp Lu (ferromagnetic in r²SCAN+rVV10, unlike the real metal; the moments lower that metal by about 25 meV per Lu atom), hcp Mg and orthorhombic S₈.", "No moments survive from a start with parallel spins.", "The band gap is indirect, from Γ to the zone-boundary point k = (0, 1, 0). The least direct gap lies at the zone-boundary point k = (0, 1, 0). Here k is in the reciprocal axes of the conventional cell."], "on_the_method": {"known_error": "On compounds with a large volume per atom in our tests, it missed measured formation enthalpies by 0.06 eV per atom and volumes by 1.7% on average. Its competing phases and elements may have used any of our builds. Put on one zero, their energies agreed within 0.13 meV per atom in nine of ten, but about one magnetic run in fifty ended in another state."}}, "run_times": {"relaxation_and_ground_state": ["The learned potential PET-MAD, first guess at the structure, which DFT may not use (12 atoms): 13 s on 4 vCPUs (Intel Xeon).", "r²SCAN+rVV10 single point, 2 runs (12 atoms): 17 s (144 k-points) and 20 s (48 k-points, spin-polarised) on 4 vCPUs (Intel Xeon).", "r²SCAN+rVV10 relaxation (12 atoms, 48 k-points, 5 steps): 12 s on 16 vCPUs (Intel Xeon).", "r²SCAN+rVV10 single point with band energies (12 atoms, 48 k-points, bands at 52 k-points): 10 s on 16 vCPUs (Intel Xeon).", "r²SCAN+rVV10 single point with band energies, 2 runs (12 atoms, 48 k-points): 10 s (bands at 7 k-points) and 18 s (bands at 12 k-points) on 4 vCPUs (Intel Xeon).", "Together these used 11 vCPU-minutes."]}}